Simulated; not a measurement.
{"formula": "CaFeNiAs2", "space_group": "I-4m2", "property": "core-level shift in X-ray photoemission", "of": {"line": "Ni 2p", "reference": "NiAl, in space group 221"}, "method": {"name": "r²SCAN without spin–orbit coupling, with a core electron lifted to the Fermi level on one atom in a supercell of 60 atoms, and the valence electrons relaxed (ΔSCF). Our own script subtracts the reference crystal's result", "program": "VASP 6.6.1", "known_error": "Our only tests on magnets were ten lines of Fe, Co, Ni, NiO, Co₃Sn₂S₂, CuBi₂O₄ and VN (to which r²SCAN gives moments), of which divalent Cu's lay 1.5 eV below the measured one, and the others from 0.7 below to 0.4 above, while in ionic oxides without moments most lines were about 1 eV too high."}, "notes": ["The spins were started in the crystal's antiferromagnetic order. The reference, NiAl, is calculated with no moments allowed, so any shift includes what the moments themselves do.", "A positive shift is a higher binding energy than the reference's. The initial-state part is from the level's depth in the ground state, and the screening part is positive where the hole is screened less well than in the reference. Satellites, vibrations and surfaces are left out.", "The level's depth is from the crystal's own cell, and the screening part from two runs of the supercell with the same settings, with the hole and without. There the hole's atom is a species of its own, and the others may have softer PAW files.", "The reference was calculated at its measured structure.", "The remaining notes are on the crystal's structure and ground state.", "r²SCAN puts the magnetic metals Cr, Fe and Co too low in energy beside many of their compounds, so one that has been made can seem unstable, most of all where that element is among its competing phases.", "r²SCAN can give a metal moments that are too large, or that the real one lacks, and can choose the wrong order."], "structure": {"cell": {"a": 3.988, "c": 10.929}, "sites": [["Ca", "2a", 0, 0, 0], ["Fe", "2c", 0, 0.5, 0.25], ["Ni", "2d", 0, 0.5, 0.75], ["As", "4e", 0, 0, 0.3647]], "relaxed_in": "r²SCAN", "starting_structure": "a calculated one from the Open Quantum Materials Database"}, "values": {"binding_energy_from_the_fermi_level_eV": 852.41, "binding_energy_shift_eV": -0.39, "initial_state_part_eV": -0.25, "screening_part_eV": -0.15, "counted_from": "the Fermi level", "reference_counted_from": "the Fermi level"}, "ground_state": {"method": "r²SCAN", "program": "our DFT code", "energy_above_hull_meV_per_atom": 12, "magnetic_order": "antiferromagnetic"}, "run_times": {"this_property": ["VASP, r²SCAN ground state with its core levels, 2 runs: 33 s (2 atoms, 8,788 k-points) and 9.5 min (10 atoms, 560 k-points, spin-polarised) on 16 vCPUs (Intel Xeon).", "VASP, r²SCAN ΔSCF core-level binding energy from a ground state and a core-hole run, 2 runs: 3.7 min (32 atoms, 4×4×4 k-mesh) and 39 min (60 atoms, 3×3×3 k-mesh, spin-polarised) on 16 vCPUs (AMD EPYC).", "Together these used 14 vCPU-hours.", "Its runs, timed or not, include those on its reference."]}}